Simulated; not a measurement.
{"series": "surface segregation, as the face changes (dopant: Al; crystal: Ge; cover: none)", "what_changes": "the face", "about": "These values are gathered from the members' own records, and the series may have further members that aren't given here. A pair of members is compared in the methods that have both. The methods disagree on it if two put it in opposite orders, each by more than any stated margin, and it's otherwise too close to tell if one is within that margin. Signs are counted likewise. A percentage is null where the mean size is within the margin. Agreement between methods doesn't show that they're right.", "quantities": [{"quantity": "the segregation energy from a deep layer to the lowest site in the outermost layer of the atoms that it replaces, with any cover left in place, in eV", "methods_and_checks": ["Plane-wave PAW DFT on slabs in the DFT code, with no zero-point terms. The structures were relaxed with r²SCAN+rVV10, and any other method is a single point on those. This sort of step missed our check against measurements. Against 6 measured segregation enthalpies on Si(001) and Ge(001), r²SCAN+rVV10 was off by 0.29 eV on average (53% of their mean size), and too low in 4. On the same structures the error was 0.30 eV (53%) in HSE06-D3(BJ), 0.26 eV (47%) in rev-vdW-DF2, 0.28 eV (51%) in RPBE. Of 9 differences over 0.3 eV between those cases, r²SCAN+rVV10 had the right sign in 8, and was off by 0.39 eV (72%) on average. The references are all one laboratory's, from growth that may not have reached equilibrium, and no compound was checked. RPBE has no dispersion term, so can put a state that dispersion binds, as it does a large adsorbed molecule, far too high. The methods' agreement is therefore also counted without it. "], "members": [{"member": "(001)-2×1, in a cell of four dimers", "note": "Its own record lists a doubt.", "r²SCAN+rVV10": -0.28, "HSE06-D3(BJ)": -0.44, "rev-vdW-DF2": 0.13, "RPBE": 0.2}, {"member": "(111)-2×2 with adatoms", "note": "Its own record lists a doubt.", "r²SCAN+rVV10": -0.18, "HSE06-D3(BJ)": -0.22, "rev-vdW-DF2": -0.04, "RPBE": -0.06}], "agreement": {"margin": 0.03, "all methods but RPBE": {"on_each_member's_sign": {"agree": 1, "disagree": 1}, "on_each_pair's_order": {"agree": 0, "disagree": 1}}, "all methods": {"on_each_member's_sign": {"agree": 1, "disagree": 1}, "on_each_pair's_order": {"agree": 0, "disagree": 1}}, "HSE06-D3(BJ) against r²SCAN+rVV10": {"on_each_member's_sign": {"agree": 2, "disagree": 0}, "on_each_pair's_order": {"agree": 1, "disagree": 0}, "mean_difference": -0.1, "mean_absolute_difference_as_percent_of_the_mean_size": 43.5, "mean_absolute_difference_in_changes_between_members_as_percent_of_their_mean_size": 120.0}, "rev-vdW-DF2 against r²SCAN+rVV10": {"on_each_member's_sign": {"agree": 1, "disagree": 1}, "on_each_pair's_order": {"agree": 0, "disagree": 1}, "mean_difference": 0.275, "mean_absolute_difference_as_percent_of_the_mean_size": 119.6, "mean_absolute_difference_in_changes_between_members_as_percent_of_their_mean_size": 270.0}, "RPBE against r²SCAN+rVV10": {"on_each_member's_sign": {"agree": 1, "disagree": 1}, "on_each_pair's_order": {"agree": 0, "disagree": 1}, "mean_difference": 0.3, "mean_absolute_difference_as_percent_of_the_mean_size": 130.4, "mean_absolute_difference_in_changes_between_members_as_percent_of_their_mean_size": 360.0}}}, {"quantity": "the segregation energy from a deep layer to the lowest site in the second outermost layer of the atoms that it replaces, with any cover left in place, in eV", "methods_and_checks": ["Plane-wave PAW DFT on slabs in the DFT code, with no zero-point terms. The structures were relaxed with r²SCAN+rVV10, and any other method is a single point on those. This sort of step missed our check against measurements. Against 6 measured segregation enthalpies on Si(001) and Ge(001), r²SCAN+rVV10 was off by 0.29 eV on average (53% of their mean size), and too low in 4. On the same structures the error was 0.30 eV (53%) in HSE06-D3(BJ), 0.26 eV (47%) in rev-vdW-DF2, 0.28 eV (51%) in RPBE. Of 9 differences over 0.3 eV between those cases, r²SCAN+rVV10 had the right sign in 8, and was off by 0.39 eV (72%) on average. The references are all one laboratory's, from growth that may not have reached equilibrium, and no compound was checked. RPBE has no dispersion term, so can put a state that dispersion binds, as it does a large adsorbed molecule, far too high. The methods' agreement is therefore also counted without it. "], "members": [{"member": "(001)-2×1, in a cell of four dimers", "note": "Its own record lists a doubt.", "r²SCAN+rVV10": -0.02, "HSE06-D3(BJ)": -0.03, "rev-vdW-DF2": 0.04, "RPBE": 0.01}, {"member": "(111)-2×2 with adatoms", "note": "Its own record lists a doubt.", "r²SCAN+rVV10": -0.03, "HSE06-D3(BJ)": -0.11, "rev-vdW-DF2": 0.1, "RPBE": 0.09}], "agreement": {"margin": 0.03, "all methods but RPBE": {"on_each_member's_sign": {"agree": 0, "disagree": 1, "too_close_to_tell": 1}, "on_each_pair's_order": {"agree": 0, "disagree": 1}}, "all methods": {"on_each_member's_sign": {"agree": 0, "disagree": 1, "too_close_to_tell": 1}, "on_each_pair's_order": {"agree": 0, "disagree": 1}}, "HSE06-D3(BJ) against r²SCAN+rVV10": {"on_each_member's_sign": {"agree": 0, "disagree": 0, "too_close_to_tell": 2}, "on_each_pair's_order": {"agree": 0, "disagree": 0, "too_close_to_tell": 1}, "mean_difference": -0.045, "mean_absolute_difference_as_percent_of_the_mean_size": null, "mean_absolute_difference_in_changes_between_members_as_percent_of_their_mean_size": null}, "rev-vdW-DF2 against r²SCAN+rVV10": {"on_each_member's_sign": {"agree": 0, "disagree": 0, "too_close_to_tell": 2}, "on_each_pair's_order": {"agree": 0, "disagree": 0, "too_close_to_tell": 1}, "mean_difference": 0.095, "mean_absolute_difference_as_percent_of_the_mean_size": null, "mean_absolute_difference_in_changes_between_members_as_percent_of_their_mean_size": null}, "RPBE against r²SCAN+rVV10": {"on_each_member's_sign": {"agree": 0, "disagree": 0, "too_close_to_tell": 2}, "on_each_pair's_order": {"agree": 0, "disagree": 0, "too_close_to_tell": 1}, "mean_difference": 0.075, "mean_absolute_difference_as_percent_of_the_mean_size": null, "mean_absolute_difference_in_changes_between_members_as_percent_of_their_mean_size": null}}}]}